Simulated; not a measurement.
{"formula": "CePuIr2P2", "space_group": "P-3m1", "property": "band gap", "method": {"name": "HSE06, without phonons or spin–orbit coupling", "program": "dft", "known_error": "In our tests HSE06 closed several narrow gaps, of up to 0.3 eV, and an optical one of 0.75 eV. A zero can also be false where the real crystal has a lower symmetry."}, "notes": ["The remaining notes are on the crystal's structure and ground state.", "r²SCAN leaves the 4f electron of trivalent Ce at the Fermi level, which can make an insulator a metal. A partly filled 4f shell has several states in r²SCAN, and a calculation can end in one that is up to 0.1 eV per atom above the lowest.", "A partly filled 5f shell has several states in r²SCAN, and a calculation can end in one that is up to 0.1 eV per atom above the lowest, with another gap and another ranking of the magnetic orders. In our tests, r²SCAN's volumes for metals with moments on plutonium ran from 6% too small to 10% too large.", "The ground state's moments on plutonium are the spins alone, without the orbital moments that spin–orbit coupling brings. The real moments on plutonium, and their order, may be quite different, and in many such metals they vanish.", "DFT can miss strong correlation in the 5f bands of plutonium, so the real states at the Fermi level may be quite different.", "r²SCAN can give a metal moments that are too large, or that the real one lacks, and can choose the wrong order."], "caution": "Some of these results are doubtful; see the notes after them.", "values": {"band_gap_eV": 0.0}, "structure": {"cell": {"a": 4.073, "c": 7.965}, "sites": [["Ce", "1a", 0, 0, 0], ["Pu", "1b", 0, 0, 0.5], ["Ir", "2d", "1/3", "2/3", 0.2687], ["P", "2d", "1/3", "2/3", 0.7649]], "relaxed_in": "r²SCAN", "starting_structure": "a calculated one from the Alexandria database"}, "ground_state": {"method": "r²SCAN", "program": "dft", "energy_above_hull_meV_per_atom": 9, "band_gap_eV": 0.0, "band_gap_with_spin_orbit_eV": 0.0, "magnetic_order": "antiferromagnetic"}, "notes_on_the_results": {"notes": ["HSE06's state is the lower of two that were found with the d or f orbitals filled differently, by 1 meV per atom.", "The remaining notes are on the crystal's structure and ground state.", "In its magnetic order, a distortion strains the crystal by up to 1.2% and shifts atoms by up to 0.04 Å, which is averaged out in the structure that is given."]}, "run_times": {"this_property": ["HSE06 single point with band energies, 2 runs (12 atoms, 72 k-points, bands at 11 k-points, spin-polarised): 36 to 58 min each on 16 vCPUs (Intel Xeon).", "PBEsol+U single point, 3 runs (12 atoms, 18 k-points, spin-polarised): 18 s to 2.6 min each on 4 vCPUs (Intel Xeon), summing to 3.4 min.", "PBEsol+U search for the lowest filling of the orbitals (12 atoms, 18 k-points, spin-polarised, light settings): 3.1 min on 4 vCPUs (Intel Xeon).", "HSE06 single point with band energies, with its SCF unconverged, 4 runs (12 atoms, 72 k-points, bands at 11 k-points, spin-polarised): 3.2 to 18 min each on 16 vCPUs, summing to 32 min.", "Together these used 34 vCPU-hours."]}}